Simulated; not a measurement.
{"formula": "Y7CoSe5", "space_group": "Cmc2_1", "property": "electric field gradients and quadrupole couplings", "method": {"name": "r²SCAN", "program": "dft", "known_error": "In our tests on 74 crystals, none a known magnet or with a U, 83 quadrupole couplings lay typically 10% from the measured ones, but small ones can be far off, and in four salts with nearly degenerate d orbitals Fe's Mössbauer splittings were mostly 1.6 to 3 times too large."}, "notes": ["The gradients are for atoms at rest. Vzz is the tensor's principal value of largest size. A coupling is the size of eQVzz/h, for the isotope's tabulated quadrupole moment Q (Stone, IAEA, INDC(NDS)-0833, 2021). A site's number counts its element's sites in the structure's order.", "The gradients are those of the magnetic state, whose order, uneven filling of the orbitals or slight distortion can give a site a gradient or an asymmetry that the structure's symmetry forbids. Where it makes a site's atoms differ, the largest is given. An NQR line leaves out the hyperfine field of that order, which would split it.", "The remaining notes are on the crystal's structure and ground state.", "r²SCAN can give a metal moments that are too large, or that the real one lacks, and can choose the wrong order."], "caution": "Some of these results are doubtful; see the notes after them.", "structure": {"cell": {"a": 3.943, "b": 13.415, "c": 24.387}, "sites": [["Y", "4a", 0, 0.0398, 0], ["Y", "4a", 0, 0.1299, 0.2826], ["Y", "4a", 0, 0.1468, 0.7096], ["Y", "4a", 0, 0.2907, 0.0653], ["Y", "4a", 0, 0.3116, 0.9294], ["Y", "4a", 0, 0.3942, 0.3743], ["Y", "4a", 0, 0.4219, 0.6369], ["Co", "4a", 0, 0.3055, 0.487], ["Se", "4a", 0, 0.0454, 0.3891], ["Se", "4a", 0, 0.0635, 0.6042], ["Se", "4a", 0, 0.2141, 0.1755], ["Se", "4a", 0, 0.2302, 0.8194], ["Se", "4a", 0, 0.4887, 0.2501]], "relaxed_in": "r²SCAN", "starting_structure": "a calculated one from the Alexandria database"}, "values": {"sites": {"Y1": {"Vzz_1e21_V_per_m2": 1.75, "asymmetry": 0.05}, "Y2": {"Vzz_1e21_V_per_m2": -0.7, "asymmetry": 0.67}, "Y3": {"Vzz_1e21_V_per_m2": -0.89, "asymmetry": 0.18}, "Y4": {"Vzz_1e21_V_per_m2": -3.38, "asymmetry": 0.93}, "Y5": {"Vzz_1e21_V_per_m2": 4.3, "asymmetry": 0.54}, "Y6": {"Vzz_1e21_V_per_m2": 1.06, "asymmetry": 0.98}, "Y7": {"Vzz_1e21_V_per_m2": 0.96, "asymmetry": 0.35}, "Co": {"Vzz_1e21_V_per_m2": -4.7, "asymmetry": 0.89, "Vzz_axis": "towards a neighbouring Y", "isotope": "59Co", "quadrupole_coupling_size_MHz": 47.7, "highest_NQR_line_MHz": 9.36}, "Se1": {"Vzz_1e21_V_per_m2": 0.97, "asymmetry": 0.58}, "Se2": {"Vzz_1e21_V_per_m2": -1.82, "asymmetry": 0.73}, "Se3": {"Vzz_1e21_V_per_m2": 1.66, "asymmetry": 0.24}, "Se4": {"Vzz_1e21_V_per_m2": 2.75, "asymmetry": 0.01}, "Se5": {"Vzz_1e21_V_per_m2": 3.88, "asymmetry": 0.67}}}, "ground_state": {"method": "r²SCAN", "program": "dft", "energy_above_hull_meV_per_atom": 49, "magnetic_order": "antiferromagnetic", "kind_of_order_is_decided_in_this_method": false}, "notes_on_the_results": {"notes": ["By Löwdin's projections, Co's d orbitals hold 7.75 electrons, and dxy + dx²−y² − (dxz + dyz)/2 − dz² is −0.05, with z along the axis of Vzz. These counts move charge from anions to cations, so they compare only between sites with like neighbours, and to about 0.03 electron. A positive imbalance makes Vzz more positive, but uneven p orbitals, which aren't counted, often outweigh it.", "At Y1, Y2, Y3, Y4, Y5, Y6, Y7, Se1, Se2, Se3, Se4 and Se5, a coarser mesh of k-points may change the gradient by up to a quarter, or by 0.04 × 10²¹ V/m² where it is small.", "Where the asymmetry is near 1, Vzz's sign and axis say little.", "The remaining notes are on the crystal's structure and ground state.", "The magnetic order is undecided, since the lowest states are too close to rank with confidence."]}, "run_times": {"this_property": ["r²SCAN single point with electric field gradients, 2 runs (26 atoms, spin-polarised): 6.3 min (90 k-points) and 17 min (216 k-points) on 16 vCPUs (Intel Xeon).", "r²SCAN single point (26 atoms, 150 k-points, spin-polarised): 24 min on 16 vCPUs (Intel Xeon).", "Together these used 12 vCPU-hours."]}}